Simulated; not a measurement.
{"formula": "La2AuIn2", "space_group": "C2/m", "property": "Mössbauer parameters", "of": {"nucleus": "197Au"}, "method": {"name": "r²SCAN", "program": "dft", "known_error": "Those of linear gold(I) were 11 to 38% too small, and those of square-planar gold(III) up to 1.9 mm/s off, most of all where the measured one is near zero."}, "notes": ["Spin–orbit coupling is left out, which can move the gradients at and beside Au and In. In our tests it moved some heavy elements' by next to nothing, and Bi's in Bi₂Se₃ by over half.", "The line was fitted to shifts from −1.47 to +2.45 mm/s, so one outside that range may be further off."], "values": {"sites": {"Au": {"isomer_shift_mm_per_s": null, "quadrupole_splitting_mm_per_s": 1.84, "Vzz_1e21_V_per_m2": 17.2, "asymmetry": 0.23, "Vzz_axis": "towards a neighbouring In"}}}, "structure": {"cell": {"a": 11.443, "b": 4.795, "c": 11.732, "beta": 117.19}, "sites": [["La", "4i", 0.0175, 0, 0.3322], ["La", "4i", 0.1853, 0, 0.1178], ["Au", "4i", 0.2748, 0, 0.6651], ["In", "4i", 0.355, 0, 0.4448], ["In", "4i", 0.4722, 0, 0.1118]], "relaxed_in": "r²SCAN", "starting_structure": "a calculated one from the Alexandria database"}, "ground_state": {"method": "r²SCAN", "program": "dft", "energy_above_hull_meV_per_atom": 49, "magnetic_order": "none"}, "notes_on_the_results": {"notes": ["The parameters are for atoms at rest. Velocities are for the γ ray of 77.3 keV. The splitting has the sign of eQVzz, for the ground level's tabulated quadrupole moment Q of +547 mb (Stone, IAEA, INDC(NDS)-0833, 2021).", "At Au the isomer shift comes out as +4.08 mm/s.", "By Löwdin's projections in the DFT code, Au's d orbitals hold 9.57 electrons, and dxy + dx²−y² − (dxz + dyz)/2 − dz² is −0.02, with z along the axis of Vzz. These counts move charge from anions to cations, so they compare only between sites with like neighbours, and to about 0.03 electron. A positive imbalance makes Vzz more positive, but uneven p orbitals, which aren't counted, often outweigh it.", "The isomer shift is against a source in Pt, from the density at the nucleus by a straight line that is fitted to the measured shifts of 12 sites. It misses those by nearly a fifth of their range, so the shift isn't given as a value."]}, "run_times": {"this_property": ["r²SCAN single point with electric field gradients (10 atoms, 1,512 k-points): 63 s on 16 vCPUs (Intel Xeon).", "r²SCAN single point with electric field gradients on a coarser k-mesh as a check (10 atoms, 800 k-points): 3.6 min on 4 vCPUs (Intel Xeon).", "r²SCAN single point (10 atoms, 384 k-points): 25 s on 16 vCPUs (AMD EPYC).", "Together these used 38 vCPU-minutes."]}}